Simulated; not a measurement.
{"formula": "Ba2Cu3VS6", "space_group": "C2/c", "property": "spin–orbit splittings at the band edges", "method": {"name": "r²SCAN with spin–orbit coupling", "program": "dft", "known_error": "In our tests on 11 semiconductors with no atom heavier than tellurium, r²SCAN's split-off energies were typically 5% under the measured ones (in Carrier and Wei, arXiv:cond-mat/0403409), while its gaps are usually too narrow, and its spin splittings have had only one test against measurement (Sakano et al., arXiv:1205.3005)."}, "notes": ["The bands, and so the gap, were made self-consistent with spin–orbit coupling, with no atom moved.", "The crystal has an inversion, which with time reversal keeps every level twofold, so no band's spins are split.", "Coordinates of k are in the reciprocal axes of the conventional cell.", "The remaining notes are on the crystal's structure and ground state.", "r²SCAN puts Cu's and Ag's filled d levels too high, so such a compound's gap is typically 0.6 to 1.1 eV too narrow, and can close."], "values": {"r²SCAN_gap_without_the_coupling_eV": 0.8, "r²SCAN_gap_with_the_coupling_eV": 0.8, "valence_top_at": "near k = (0.52, 0, −0.05)", "conduction_bottom_at": "near k = (0, 0.62, 0.02)", "valence_spin_splitting_meV": 0, "valence_spin_splitting_coefficient_α_eV_Å": 0, "conduction_spin_splitting_meV": 0, "conduction_spin_splitting_coefficient_α_eV_Å": 0}, "structure": {"cell": {"a": 15.148, "b": 8.961, "c": 10.634, "beta": 133.05}, "sites": [["Ba", "8f", 0.1819, 0.0334, 0.0571], ["Cu", "4e", 0, 0.6651, 0.25], ["Cu", "8f", 0.0103, 0.3348, 0.508], ["V", "4e", 0, 0.3609, 0.25], ["S", "8f", 0.1139, 0.5005, 0.9812], ["S", "8f", 0.1214, 0.1871, 0.7399], ["S", "8f", 0.1209, 0.2268, 0.2554]], "relaxed_in": "r²SCAN", "starting_structure": "a calculated one from the Materials Project"}, "ground_state": {"method": "r²SCAN", "program": "dft", "energy_above_hull_meV_per_atom": 23, "magnetic_order": "none"}, "notes_on_the_results": {"notes": ["Without the coupling, neither edge is a threefold level that lies clear of the other bands, so no split-off energy is given."]}, "run_times": {"this_property": ["r²SCAN+SOC single point with band energies (24 atoms, 3×3×3 k-mesh, with a search for the band edges over many further k-points): 41 s on 16 vCPUs (AMD EPYC)."]}}